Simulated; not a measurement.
{"formula": "C16H12N2O8", "space_group": "P-1", "property": "point defect", "of": {"defect": "S on O's site", "site": ["O", "2i", 0.2496, 0.5005, 0.6999]}, "method": {"name": "r²SCAN+rVV10 supercell at one k-point, searched from several starting structures in PBEsol, corrected for its size, and set against HSE06's band edges", "program": "VASP 6.6.1, with our DFT code for the band edges and the permittivity, and pydefect 0.10.1 for the correction"}, "notes": ["The remaining notes are on the crystal's structure and ground state.", "In a crystal of molecules, the gap in r²SCAN+rVV10 was typically 35 to 45% narrower than by G₀W₀ in our tests."], "caution": "Some of these results are doubtful; see the notes after them.", "structure": {"cell": {"a": 8.009, "b": 9.905, "c": 10.643, "alpha": 109.5, "beta": 95.32, "gamma": 111.68}, "sites": [["C", "2i", 0.0116, 0.2828, 0.444], ["C", "2i", 0.0396, 0.1712, 0.6302], ["C", "2i", 0.0665, 0.7506, 0.7943], ["C", "2i", 0.0426, 0.8982, 0.2849], ["C", "2i", 0.0543, 0.7821, 0.4536], ["C", "2i", 0.1078, 0.7974, 0.6879], ["C", "2i", 0.0997, 0.3767, 0.2259], ["C", "2i", 0.139, 0.4185, 0.1068], ["C", "2i", 0.1739, 0.4163, 0.4631], ["C", "2i", 0.2208, 0.4602, 0.3558], ["C", "2i", 0.2228, 0.922, 0.2784], ["C", "2i", 0.2365, 0.8097, 0.4455], ["C", "2i", 0.3068, 0.1416, 0.0555], ["C", "2i", 0.3188, 0.875, 0.3579], ["C", "2i", 0.3169, 0.9986, 0.1908], ["C", "2i", 0.343, 0.5871, 0.0243], ["H", "2i", 0.0346, 0.0654, 0.7749], ["H", "2i", 0.1632, 0.8132, 0.8945], ["H", "2i", 0.2358, 0.8995, 0.7074], ["H", "2i", 0.198, 0.155, -0.0012], ["H", "2i", 0.2393, 0.6222, 0.9903], ["H", "2i", 0.3157, 0.7778, 0.5093], ["H", "2i", 0.3504, 0.5604, 0.3751], ["H", "2i", 0.3689, 0.0774, 0.9861], ["H", "2i", 0.343, 0.4882, 0.9393], ["H", "2i", 0.4144, 0.2565, 0.1268], ["H", "2i", 0.4579, 0.8895, 0.3511], ["H", "2i", 0.4789, 0.686, 0.0662], ["O", "2i", 0.0338, 0.3457, 0.993], ["O", "2i", 0.2169, 0.0548, 0.1336], ["O", "2i", 0.2496, 0.5005, 0.6999], ["O", "2i", 0.3112, 0.172, 0.7237], ["O", "2i", 0.2967, 0.2162, 0.5384], ["O", "2i", 0.3016, 0.5416, 0.1375], ["O", "2i", 0.4467, 0.6262, 0.6071], ["O", "2i", 0.4685, 0.0099, 0.1737], ["N", "2i", 0.2288, 0.1885, 0.6306], ["N", "2i", 0.2994, 0.5207, 0.5994]], "relaxed_in": "r²SCAN+rVV10", "starting_structure": "a measured one from the Crystallography Open Database"}, "values": {"host_band_gap_eV": 3.24, "stable_charges": [1, 0], "transition_levels": [{"charges": "+1/0", "above_valence_band_eV": 0.28, "below_conduction_band_eV": 2.97}], "formation_energy_with_fermi_level_at_valence_band_top_eV": {"+1": -0.32, "0": -0.04, "-1": 3.33}, "formation_energy_with_fermi_level_in_mid_gap_eV": -0.04, "growth_for_these_energies": {"chemical_potentials_from_elements_at_0_K_eV": {"S": 0.0, "O": -2.08}, "in_equilibrium_with": ["the phases into which the crystal would decompose, in its place", "elemental C", "elemental S", "solid CO₂ from the Materials Project", "solid H₂O from the Materials Project", "solid NH₄HCO₃ from the Materials Project"]}, "unpaired_electrons": {"+1": 1, "0": 0}, "capture_of_a_carrier": {"charge_before": 1, "captures": "electron", "zero_phonon_line_eV": 2.97, "relaxation_energy_eV": 0.25, "mean_phonon_energy_meV": 79, "huang_rhys_factor": null, "classical_barrier_to_nonradiative_capture_eV": 7.46, "emission_peak_if_radiative_eV": 2.72, "emission_width_at_300_K_eV": 0.34}}, "ground_state": {"method": "r²SCAN+rVV10", "program": "our DFT code", "energy_above_hull_meV_per_atom": 406, "magnetic_order": "none"}, "notes_on_the_results": {"notes": ["Charges from +2 to −2 were calculated, in a supercell of 152 atoms whose images lie 10.2 Å apart. There, at one mean-value k-point, away from Γ, VASP relaxed 17 defect structures with PBEsol, and then, with r²SCAN+rVV10, the best at each charge that the defect held. A relaxation stops, often at its first step in the second functional, once it is predicted to gain under 4 meV more in the first or 8 meV in the second, and that gain is counted. One that runs out of steps may have up to 50 meV left. The size correction (after Kumagai and Oba) uses a static permittivity of 2.9 to 4.4 by axis. Of three sites it is on the one that is lowest at a charge of 0, by 0.01 and 0.15 eV in PBEsol. Its other charges were started only there, and on another site its levels may differ. Of the eight sites that O has, only three were calculated.", "Aligned by the mean electrostatic potential, HSE06's valence-band top lies 0.36 eV below r²SCAN+rVV10's, and its conduction-band bottom 0.43 eV above r²SCAN+rVV10's, whose gap is 2.45 eV with the supercell's settings. Unless it is said below, a deep level stays put while those edges move, so its depth changes by that edge's shift.", "No negative state was found to be stable in the gap (though the crossing (0/−1) lies only 0.13 eV inside the conduction band).", "At a charge of 0, it has 1 N at 1.63 Å, where O had 1 N at 1.23 Å, and lies 0.4 Å off the site. At a charge of +1, with one unpaired electron and 41% of the atoms' spin on one S, it has 1 N at 1.65 Å, where O had 1 N at 1.23 Å, and lies 0.5 Å off the site.", "By these energies the crystal can't form from H₂, N₂ and O₂ at 1000 K and 1 bar (−0.71 eV for H, −1.03 eV for N and −1.10 eV for O), so, of the growths that its competing phases allow, the one that needs the least of those gases is taken, whether or not it is the best. These energies put the crystal 406 meV per atom above its competing phases of other formulas, so it is taken as level with them, which narrows the chemical potentials' range or fixes them.", "At a charge of +1 the defect can capture an electron from the conduction-band bottom, which frees 2.97 eV. The atoms then move, by 1.9 amu^½ Å in mass-weighted distance, and give 0.25 eV to phonons, so the emission peaks at 2.72 eV. Of that relaxation, 0.07 eV is the correction for the cell's size, mostly for the ions' polarisation beyond it. The motion and its forces are only those within the cell. By the forces that set off that motion, the phonons' mean energy is 79 meV, and so the Huang–Rhys factor is 3.1. That makes the band 0.33 eV wide at half its height in the cold, and 0.34 eV at 300 K. The two states' parabolas cross 7.5 eV up, which is the classical barrier to capture without light. Any error in HSE06's gap passes into these energies. Stiff modes rule the phonons' mean energy, and far softer ones the atoms' motion, so that Huang–Rhys factor can't be trusted. The electron is taken from its band's edge, though by this method it first traps itself in this crystal, by perhaps 0.18 eV, which would lower the zero-phonon line by as much. In our tests in GaN, this method's emission peaks were 0.15 to 0.9 eV too low.", "With the Fermi level at the valence-band top, the formation energy is 1.03 eV at a charge of +2. By these runs that charge is never stable, and in a larger cell the defect may not keep it.", "With the Fermi level less than 0.32 eV above the valence-band top its energy is below zero, so it would form until it had pushed the Fermi level back. No growth is in equilibrium with so unstable a crystal. Its own atoms' chemical potentials are on average 0.41 eV higher than those that are used, and one element's may be many times that, which would shift the formation energies, but not the levels. When neutral it costs about nothing, so it mixes freely with the host.", "At a charge of −1, where it isn't stable, the last carriers may be the band's own, which only so small a cell holds near the defect. The level (+1/0) lies inside r²SCAN's own valence band, and would leave the gap if it moved with that edge to HSE06's. An electron that might trap itself beside it wasn't sought. Only the nearest neighbours are listed, so longer bonds may be left out. HSE06 often makes so wide a gap too narrow, by a few tenths of an eV or, in the widest, by over 2 eV, so levels may lie further from one edge or both than is given, and one just inside the true gap may be missed. The edges' error also passes into the formation energies of charged states, and of those with a shallow or localised carrier.", "The remaining notes are on the crystal's structure and ground state.", "Its volume ends 5% smaller than in the measured structure from which it began. The calculation leaves out thermal and zero-point expansion."], "on_the_method": {"known_error": "This sort of defect wasn't checked systematically, but donors' levels deeper than 0.1 eV were 0.4 eV from measured ones on average, and anion vacancies' 0.6 eV; formation energies were 0.5 eV off for Schottky and Frenkel pairs, nearly all in halides, and a like calculation of neutral oxygen vacancies was 0.8 eV off."}}, "run_times": {"this_property": ["Our DFT code, r²SCAN single point, 2 runs (76 atoms): 18 s (18 k-points) and 54 s (60 k-points) on 16 vCPUs (Intel Xeon).", "Our DFT code, r²SCAN single point with band energies, 3 runs (76 atoms): from 26 s (36 k-points, bands at 4 k-points) to 76 s (18 k-points, bands at 70 k-points) on 16 vCPUs (Intel Xeon), summing to 2.5 min.", "Our DFT code, HSE06 single point with band energies (76 atoms, 12 k-points, bands at 4 k-points): 7.5 min on 32 vCPUs (Intel Xeon).", "Our DFT code, r²SCAN DFPT Γ-point phonons, permittivity and Born charges with their ground state (76 atoms, 36 k-points, further k-points of its own for the field's response): 13 min on 16 vCPUs (Intel Xeon).", "pydefect, finite-size charge corrections, 16 runs: 2 to 4 s each on 4 vCPUs (Intel Xeon), summing to 35 s.", "Its runs, timed or not, include those on the perfect crystal, and any on an element, but not those behind its hull of competing phases."]}}